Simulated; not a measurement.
{"formula": "BiCuPdSe3", "space_group": "P2_12_12_1", "property": "point defect", "of": {"defect": "interstitial Bi"}, "method": {"name": "r²SCAN supercell at one k-point, searched from several starting structures in PBEsol, corrected for its size, and set against HSE06's band edges", "program": "VASP 6.6.1, with our DFT code for the band edges and the permittivity, and pydefect 0.10.1 for the correction"}, "notes": ["Charges from +3 to +1 were calculated, in a supercell of 48 atoms whose images lie 9.5 Å apart. There, at one mean-value k-point, away from Γ, VASP relaxed 13 defect structures with PBEsol, and then, with r²SCAN, the best at each charge that the defect held. A relaxation stops, often at its first step in the second functional, once it is predicted to gain under 4 meV more in the first or 8 meV in the second, and that gain is counted. One that runs out of steps may have up to 50 meV left. The size correction (after Kumagai and Oba) uses a static permittivity of 29 to 35 by axis, from our DFT code's perturbation theory with r²SCAN. That functional gives this crystal a direct gap of only 0.53 eV, so the permittivity is a rough one, from a coarse k-mesh that avoids the points of high symmetry.", "Each charge's spin was chosen at a k-point that splits degenerate levels, and in PBEsol unless another came close there, so a higher one may be the true one. Only its likeliest places were calculated, so a lower one may have been missed. Only the nearest neighbours are listed, so longer bonds may be left out.", "The remaining notes are on the crystal's structure and ground state.", "r²SCAN puts Cu's and Ag's filled d levels too high, so such a compound's gap is typically 0.6 to 1.1 eV too narrow, and can close."], "caution": "The crystal's structure or ground state is in some doubt; see the notes after the results.", "structure": {"cell": {"a": 5.125, "b": 8.054, "c": 13.437}, "sites": [["Bi", "4a", 0.0879, 0.1216, 0.1326], ["Cu", "4a", 0.0301, 0.1147, 0.4393], ["Pd", "4a", 0.0068, 0.6342, 0.7503], ["Se", "4a", 0.2284, 0.1331, 0.9124], ["Se", "4a", 0.2331, 0.6331, 0.9142], ["Se", "4a", 0.2463, 0.3822, 0.7026]], "relaxed_in": "r²SCAN", "starting_structure": "a measured one from the Crystallography Open Database"}, "values": {"host_band_gap_eV": 1.0, "stable_charges": null, "transition_levels": [{"charges": "+3/+1", "above_valence_band_eV": null, "below_conduction_band_eV": null}], "formation_energy_with_fermi_level_at_valence_band_top_eV": {"+3": 0.33, "+1": null}, "formation_energy_with_fermi_level_in_mid_gap_eV": null, "growth_for_these_energies": {"favours_the_defect": "most", "chemical_potentials_from_elements_at_0_K_eV": {"Bi": -0.33}, "in_equilibrium_with": ["elemental Cu", "solid Bi₂Se₃ from the Materials Project", "solid BiPdSe from the Materials Project"]}, "opposite_growth": {"chemical_potentials_from_elements_at_0_K_eV": {"Bi": -0.84}, "in_equilibrium_with": ["solid CuSe from our own calculations", "solid PdSe₂ from the Materials Project"], "adds_to_formation_energy_eV": 0.51}}, "ground_state": {"method": "r²SCAN", "program": "our DFT code", "energy_above_hull_meV_per_atom": 0, "magnetic_order": "none"}, "notes_on_the_results": {"notes": ["Aligned by the mean electrostatic potential, HSE06's valence-band top lies 0.43 eV below r²SCAN's, and its conduction-band bottom 0.09 eV above r²SCAN's, whose gap is 0.48 eV with the supercell's settings. These values leave out spin–orbit coupling, which narrows the ground state's gap by 0.09 eV. Unless it is said below, a deep level stays put while those edges move, so its depth changes by that edge's shift.", "At a charge of +3, it has 1 Cu at 2.71 Å, 5 Se at 2.78 to 3.00 Å, 2 Bi at 3.14 to 3.44 Å and 1 Pd at 3.21 Å. At a charge of +1, it has 5 Se at 2.70 to 3.13 Å, 1 Bi at 3.04 Å, 1 Cu at 3.17 Å and 1 Pd at 3.24 Å, and one Cu atom has moved 1.6 Å off its site.", "From its element at 0 K, whatever else that would form, it costs 0.32 eV less.", "The following capture's numbers are only for information, and aren't settled, since the energy of one of its two charges isn't. At a charge of +2 the defect can capture an electron from the conduction-band bottom, which frees 0.78 eV. Its luminescence isn't settled, since with the atoms held the charge of +1 came out below its relaxed state, so these numbers are only for information. The relaxation is −0.06 eV within the cell, and −0.04 eV with the correction for its size, which would put the emission's peak at 0.82 eV. This capture is at the level (+2/+1), 0.22 eV above the valence-band top and 0.78 eV below the conduction-band bottom. That isn't among the levels above, since the state at a charge of +2 misses being stable by 0.36 eV where it comes nearest. In that state, with one unpaired electron and 36% of the atoms' spin on one Bi, one Pd and one Cu, it has 1 Cu at 2.75 Å, 5 Se at 2.79 to 3.22 Å, 1 Bi at 2.99 Å and 1 Pd at 3.13 Å, and one Bi atom has moved 0.9 Å away from it.", "This method can miss carriers that trap themselves on low-spin Co in its oxides, so it may miss one on Pd here, and a shallow level may in truth be deep. No run was made at a negative charge, since the search stops where PBEsol shows no level of the defect's own for more electrons, so such a state isn't ruled out. The search stops at a charge of +3, though the defect has more electrons to lose. So a level may be missing, and the formation energy too high where the Fermi level is low.", "At a charge of +1 the search missed a lower structure, that of the next charge, so its energy and levels aren't settled. That charge may be the lowest in mid-gap, so the energy there isn't settled. No charge more negative than +1 was calculated. The defect may rearrange again to take more carriers, so which of those are stable isn't known.", "These numbers aren't settled, and are only for information. The charges that came out stable are +3, +1 and 0. With the Fermi level at the valence-band top, the formation energy came out at 1.26 eV at a charge of +2, 1.48 eV at +1 and 2.47 eV at 0. Counted from the valence-band top, the runs put the level (+3/+1) at 0.58 eV and the level (+1/0) at 1.00 eV. In mid-gap the formation energy came out at 1.83 eV.", "The remaining notes are on the crystal's structure and ground state.", "The ground state's band edges weren't searched for again with spin–orbit coupling, so its gap with that may be too wide."], "on_the_method": {"known_error": "This sort of defect wasn't checked systematically, but donors' levels deeper than 0.1 eV were 0.4 eV from measured ones on average, and anion vacancies' 0.6 eV; formation energies were 0.5 eV off for Schottky and Frenkel pairs, nearly all in halides, and a like calculation of neutral oxygen vacancies was 0.8 eV off."}}, "run_times": {"this_property": ["Our DFT code, HSE06 single point with band energies (24 atoms, 30 k-points, bands at 9 k-points): 12 min on 32 vCPUs (AMD EPYC).", "Our DFT code, r²SCAN single point with band energies (24 atoms, 54 k-points, bands at 4 k-points): 23 s on 16 vCPUs (AMD EPYC).", "Our DFT code, r²SCAN DFPT permittivity and Born charges with their ground state (24 atoms, 30 k-points): 36 min on 16 vCPUs (AMD EPYC).", "Our DFT code, r²SCAN DFPT Γ-point phonons with their ground state (24 atoms, 30 k-points): 6.2 h on 16 vCPUs (AMD EPYC).", "pydefect, finite-size charge corrections, 18 runs: 2 to 3 s each on 4 vCPUs (AMD EPYC), summing to 44 s.", "Its runs, timed or not, include those on the perfect crystal, and any on an element, but not those behind its hull of competing phases."]}}